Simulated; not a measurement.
{"material": "amorphous La₁O₀.₉₁N₀.₃₉ on 4H-SiC", "family": "amorphous insulators on GaN and silicon carbide", "design": {"channel": "4H-SiC", "host": "La", "guest": null, "share": 0.3, "nitrogen": 0.3}, "what": "one cell of amorphous La₁O₀.₉₁N₀.₃₉", "formula": "La40N16O36", "method": "Quenched from the melt with the learned potential PET-MAD, which also gave the vibrations, and relaxed with its cell in r²SCAN (our DFT code). The gap with vibrations is from one snapshot, so its difference from the gap at rest is noisy. A gap is at Γ. It passes over one filled level for every 20 anions, and up to as many empty ones that are spread over fewer than ten atoms. The optical permittivity is from r²SCAN in VASP.", "check_against_measurements": {"summary": "Barriers for holes were compared with 18 photoemission values from three groups, mostly of simple oxides on GaN. A change of insulator within one group's values was 0.63 eV off, against 1.03 eV for predicting no change, but among the metal oxides alone it was hardly better than predicting no change. Barriers for electrons failed the same check (1.6 eV off, no better than no change), and oxynitrides, the interface's own dipole and the other properties are unchecked.", "properties": {"barrier for holes": {"bar": "missed, with an error in a change of 0.63 eV, where 0.5 was allowed and predicting no change gives 1.03", "least_change_taken_as_resolved": "0.65 eV"}}, "failed": {"barrier for electrons": "an error in a change of 1.63 eV, against a bar of 0.50 and 1.60 for predicting no change"}}, "known_limit": "Against 12 measured cases on GaN and SiC, ten of this method's conduction edges were within about 0.8 eV, as often high as low. MgO's was about 3 eV too low, and that of an oxide of Al and Ti 1.5 eV too high. So a change in the barrier for electrons between insulators was no better than predicting none.", "caveats": ["By our own rule, a cell is partly crystallised if its cations' strongest Bragg peak is over half a perfect crystal's. Glassy ones have 0.15 to 0.4 of it, and some lie between.", "The hybrid's gaps of these glasses can miss those of real films by about 2 eV either way. Silica's is 9.9 eV against a measured 8.9 (Afanas'ev and Stesmans, 2000), and MgO's barriers on GaN are 2.3 eV for holes and 0.1 for electrons, against a measured 1.2 and 2.8 (Supardan and colleagues, 2019)."], "quench_ps": 14.1, "partly_crystallised": true, "density_g_cm3": 5.853, "optical_permittivity_zz": 4.943, "gap_ev": {"r2scan": 2.142, "hse06": 2.846, "dielectric_dependent_pbe0": 3.236, "dielectric_dependent_pbe0_with_vibrations": 3.095}, "cations": {"La": {"anions_around": 5.65, "median_bond_angstrom": 2.449}}, "largest_force_left_ev_angstrom": 0.031, "structure_from_learned_potential": {"lattice_angstrom": [[12.178, 0.0, 0.0], [0.0, 12.178, 0.0], [0.0, 0.0, 12.178]], "sites_fractional": [["La", 0.7241, 0.8574, 0.1139], ["O", 0.7362, 0.8929, 0.8018], ["O", 0.5436, 0.2117, 0.8079], ["La", 0.7324, 0.4922, 0.1494], ["La", 0.6699, 0.3484, 0.893], ["O", 0.2627, 0.5815, 0.7996], ["La", 0.677, 0.7691, 0.6363], ["N", 0.5845, 0.2536, 0.5139], ["O", 0.6229, 0.3286, 0.2676], ["N", 0.798, 0.6543, 0.0616], ["La", 0.6495, 0.0517, 0.8736], ["La", 0.6877, 0.0857, 0.4748], ["La", 0.1947, 0.5087, 0.2039], ["O", 0.2288, 0.0164, 0.6306], ["La", 0.9241, 0.8952, 0.8445], ["La", 0.9864, 0.0165, 0.1942], ["N", 0.5822, 0.5076, 0.0005], ["La", 0.4461, 0.2739, 0.6461], ["La", 0.2041, 0.2374, 0.1888], ["O", 0.2958, 0.2613, 0.795], ["O", 0.7791, 0.173, 0.8866], ["La", 0.9669, 0.5306, 0.4031], ["N", 0.0957, 0.3896, 0.3312], ["O", 0.3286, 0.7514, 0.5448], ["O", 0.8005, 0.536, 0.322], ["N", 0.0325, 0.3434, 0.8477], ["O", 0.3283, 0.2149, 0.4985], ["La", 0.2097, 0.4129, 0.8836], ["La", 0.435, 0.8494, 0.8825], ["La", 0.4662, 0.996, 0.1728], ["La", 0.9332, 0.5102, 0.9303], ["La", 0.4283, 0.5551, 0.3935], ["N", 0.8543, 0.3592, 0.4807], ["O", 0.0454, 0.0434, 0.8513], ["La", 0.6715, 0.6471, 0.8996], ["O", 0.1243, 0.8562, 0.122], ["O", 0.2468, 0.8457, 0.8194], ["La", 0.4791, 0.6827, 0.1337], ["La", 0.9519, 0.2077, 0.9773], ["La", 0.1907, 0.9771, 0.9825], ["O", 0.615, 0.9227, 0.5451], ["O", 0.3821, 0.4497, 0.5801], ["N", 0.8318, 0.7076, 0.5198], ["La", 0.187, 0.6969, 0.9297], ["O", 0.8981, 0.9083, 0.0398], ["O", 0.0413, 0.5048, 0.5855], ["N", 0.1168, 0.1261, 0.0676], ["O", 0.5337, 0.7127, 0.7637], ["O", 0.1194, 0.8823, 0.445], ["La", 0.1816, 0.8403, 0.6391], ["La", 0.9392, 0.3557, 0.657], ["La", 0.9386, 0.6472, 0.6765], ["O", 0.5801, 0.7922, 0.0002], ["O", 0.1092, 0.547, 0.0268], ["N", 0.5671, 0.5603, 0.2613], ["O", 0.2949, 0.3688, 0.0531], ["O", 0.8202, 0.3767, 0.0113], ["La", 0.2081, 0.7952, 0.2895], ["La", 0.9281, 0.8712, 0.4607], ["La", 0.6831, 0.4107, 0.4419], ["La", 0.4037, 0.2009, 0.9541], ["La", 0.4006, 0.6205, 0.6648], ["O", 0.6428, 0.0218, 0.0614], ["N", 0.8111, 0.537, 0.7804], ["N", 0.5605, 0.6813, 0.4967], ["O", 0.0689, 0.6484, 0.2735], ["O", 0.5745, 0.2643, 0.0337], ["N", 0.3926, 0.0168, 0.9708], ["N", 0.3238, 0.6466, 0.2595], ["O", 0.988, 0.8408, 0.6575], ["N", 0.8912, 0.1746, 0.1797], ["La", 0.9577, 0.2289, 0.3803], ["La", 0.4662, 0.2282, 0.356], ["La", 0.4776, 0.3998, 0.1385], ["La", 0.4739, 0.8498, 0.439], ["N", 0.5889, 0.0783, 0.3091], ["O", 0.3413, 0.7658, 0.0188], ["O", 0.3391, 0.9445, 0.3272], ["O", 0.9989, 0.7134, 0.8713], ["N", 0.0754, 0.2419, 0.5695], ["O", 0.8712, 0.0512, 0.4275], ["La", 0.1449, 0.1552, 0.7287], ["La", 0.965, 0.7301, 0.1279], ["O", 0.3876, 0.1748, 0.1752], ["La", 0.2224, 0.0578, 0.4466], ["La", 0.2009, 0.3721, 0.4966], ["La", 0.6991, 0.1782, 0.168], ["La", 0.6997, 0.6955, 0.3536], ["O", 0.5664, 0.8196, 0.251], ["O", 0.1126, 0.1186, 0.3118], ["O", 0.3522, 0.3939, 0.3032], ["O", 0.8617, 0.8268, 0.268]]}, "structure_after_r2scan": {"lattice_angstrom": [[12.179, 0.431, 0.487], [0.431, 12.496, -0.401], [0.487, -0.401, 11.896]], "sites_fractional": [["La", 0.6992, 0.8892, 0.1506], ["O", 0.7717, 0.9016, 0.7515], ["O", 0.5743, 0.2104, 0.7804], ["La", 0.7212, 0.4933, 0.1573], ["La", 0.6797, 0.3583, 0.8815], ["O", 0.2894, 0.5671, 0.8141], ["La", 0.6732, 0.7807, 0.6406], ["N", 0.5907, 0.22, 0.4775], ["O", 0.6118, 0.3327, 0.2484], ["N", 0.7687, 0.6684, 0.1045], ["La", 0.738, 0.0931, 0.7254], ["La", 0.684, 0.0544, 0.4095], ["La", 0.1889, 0.5037, 0.2063], ["O", 0.2729, 0.0003, 0.5975], ["La", 0.9167, 0.9109, 0.8627], ["La", 0.9664, 0.0113, 0.1999], ["N", 0.5874, 0.5214, 0.0017], ["La", 0.4659, 0.273, 0.6306], ["La", 0.1647, 0.2258, 0.1842], ["O", 0.3197, 0.2509, 0.7864], ["O", 0.8209, 0.2511, 0.7678], ["La", 0.9436, 0.5201, 0.414], ["N", 0.0928, 0.3806, 0.3227], ["O", 0.3179, 0.7216, 0.55], ["O", 0.78, 0.5231, 0.3339], ["N", 0.0508, 0.3505, 0.8522], ["O", 0.3288, 0.223, 0.5064], ["La", 0.2288, 0.4088, 0.8851], ["La", 0.4415, 0.8594, 0.8928], ["La", 0.4212, 0.9826, 0.1711], ["La", 0.947, 0.4932, 0.9552], ["La", 0.4141, 0.569, 0.3998], ["N", 0.8437, 0.3733, 0.5], ["O", 0.0736, 0.0367, 0.8194], ["La", 0.685, 0.6549, 0.9209], ["O", 0.1055, 0.8501, 0.1209], ["O", 0.2656, 0.8249, 0.817], ["La", 0.4817, 0.6952, 0.1456], ["La", 0.9516, 0.1982, 0.9274], ["La", 0.1791, 0.9789, 0.9727], ["O", 0.6069, 0.9257, 0.5421], ["O", 0.4827, 0.4515, 0.5791], ["N", 0.8442, 0.7002, 0.5384], ["La", 0.1982, 0.6979, 0.9436], ["O", 0.873, 0.8998, 0.0602], ["O", 0.0445, 0.5062, 0.5836], ["N", 0.0629, 0.1185, 0.0666], ["O", 0.5487, 0.7133, 0.7828], ["O", 0.1024, 0.8919, 0.4487], ["La", 0.1874, 0.8497, 0.6414], ["La", 0.9327, 0.3679, 0.6766], ["La", 0.9485, 0.6497, 0.6957], ["O", 0.5754, 0.8315, 0.0234], ["O", 0.1274, 0.538, 0.0224], ["N", 0.5558, 0.5691, 0.2662], ["O", 0.3083, 0.3399, 0.0505], ["O", 0.8158, 0.3491, 0.0155], ["La", 0.1888, 0.786, 0.2829], ["La", 0.9175, 0.8708, 0.5012], ["La", 0.6689, 0.3977, 0.4442], ["La", 0.4293, 0.1925, 0.9311], ["La", 0.4264, 0.6201, 0.6764], ["O", 0.813, 0.0802, 0.9088], ["N", 0.8317, 0.5308, 0.8159], ["N", 0.5534, 0.6952, 0.5113], ["O", 0.0537, 0.6453, 0.2695], ["O", 0.5673, 0.2783, 0.0208], ["N", 0.361, 0.0316, 0.9818], ["N", 0.3159, 0.634, 0.2451], ["O", 0.0029, 0.8242, 0.6751], ["N", 0.819, 0.1263, 0.2791], ["La", 0.9269, 0.2015, 0.438], ["La", 0.457, 0.2323, 0.3382], ["La", 0.4705, 0.4182, 0.1334], ["La", 0.4528, 0.8526, 0.4686], ["N", 0.5762, 0.0727, 0.2208], ["O", 0.3432, 0.7892, 0.036], ["O", 0.3248, 0.9103, 0.3263], ["O", 0.0022, 0.7137, 0.9088], ["N", 0.0809, 0.2337, 0.5683], ["O", 0.8341, 0.0556, 0.5377], ["La", 0.1809, 0.1554, 0.7027], ["La", 0.9456, 0.7323, 0.1257], ["O", 0.3143, 0.1328, 0.2597], ["La", 0.2177, 0.06, 0.4225], ["La", 0.1856, 0.3665, 0.4843], ["La", 0.7052, 0.188, 0.1394], ["La", 0.697, 0.6992, 0.3604], ["O", 0.559, 0.8227, 0.2813], ["O", 0.0776, 0.1148, 0.3143], ["O", 0.3516, 0.4024, 0.3186], ["O", 0.8301, 0.8511, 0.303]]}, "run_times": ["r²SCAN and HSE06 on the channel's crystal in our DFT code (8 atoms): 8 s on 16 vCPUs (Intel Xeon).", "melt, quench and vibrations of the glass with PET-MAD, 6 runs (92 atoms): 809 to 1,671 s each on 4 vCPUs (AMD EPYC, Intel Xeon).", "r²SCAN relaxation of the glass in our DFT code, 6 runs (92 atoms): 412 to 1,314 s each on 16 vCPUs (AMD EPYC).", "levels of the glass in our DFT code, once with HSE06 and twice with dielectric-dependent PBE0, 6 runs (92 atoms): 327 to 481 s each on 16 vCPUs (AMD EPYC).", "melt and quench of the insulator on the channel with PET-MAD, 10 runs (266 atoms): 632 to 1,019 s each on 16 vCPUs (AMD EPYC, Intel Xeon).", "r²SCAN relaxation of the stack in our DFT code, 10 runs (362 atoms): 294 to 663 s each on 16 vCPUs (AMD EPYC, Intel Xeon)."]}